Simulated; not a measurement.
{"formula": "Zr2Co", "space_group": "I4/mcm", "property": "relaxed structure and ground state", "method": {"name": "PBE+D3", "program": "dft", "in_general": "The crystal is relaxed with density functional theory in a plane-wave PAW code, using PBE+D3, with spin. That is PBE, a GGA functional, with the D3(BJ) correction for dispersion forces. DFT starts from a learned potential's guess (PET-MAD or PET-OMat) where that lies near the starting structure, and from the starting structure too where the guess goes far. A few collinear magnetic orders are tried wherever a moment survives, and the relaxation keeps the starting symmetry unless such an order lowers it. All this is at 0 K, for perfectly ordered crystals, without zero-point energy, spin–orbit coupling or a Hubbard U."}, "values": {"volume_Å3_per_atom": 17.68, "density_g_per_cm3": 7.56, "formation_energy_eV_per_atom": -0.285, "band_gap_eV": 0.0, "magnetic_order": "none"}, "structure": {"cell": {"a": 6.271, "c": 5.396}, "sites": [["Zr", "8h", 0.1693, 0.6693, 0], ["Co", "4a", 0, 0, 0.25]], "relaxed_in": "PBE+D3", "starting_structure": "a measured one from the Crystallography Open Database", "before_relaxation": {"space_group": "I4/mcm", "cell": {"a": 6.364, "c": 5.518}, "sites": [["Zr", "8h", 0.1704, 0.6704, 0], ["Co", "4a", 0, 0, 0.25]]}}, "measured": ["Measured at an unlisted temperature: a = 6.364 Å and c = 5.518 Å (Havinga et al., Journal of the Less-Common Metals 27, 169, 1972; COD 1524514). The relaxed volume is 5.0% smaller. In the measured cell, the relaxed fractional coordinates put every atom within 0.01 Å of its measured place."], "notes_on_the_results": {"notes": ["Relaxed Zr₂Co: space group I4/mcm, 6 atoms in the primitive cell, 17.68 Å³ per atom, 7.56 g/cm³", "Neighbours: Zr has 4 Co at 2.69 Å and 11 Zr at 3.00 to 3.43 Å. Co has 8 Zr at 2.69 Å and 2 Co at 2.70 Å.", "Formation energy: −0.285 eV per atom, from hcp Zr (space group P6_3/mmc) and ferromagnetic hcp Co (space group P6_3/mmc).", "Magnetism: no moments. No lower state came from starting with parallel or opposed spins.", "Band gap (PBE+D3): none, so it is a metal. The density of states at the Fermi level, averaged over about 0.1 eV, is 1.36 per eV per atom."]}, "run_times": {"this_calculation": ["PBE+D3 single point, 12 runs: from 3 s (6 atoms, 288 k-points, light settings) to 11 s (12 atoms, 144 k-points, spin-polarised, light settings) on 4 vCPUs (AMD EPYC), summing to 73 s.", "PBE+D3 single point (12 atoms, 180 k-points, spin-polarised, light settings): 10 s on 16 vCPUs (AMD EPYC).", "PBE+D3 relaxation (6 atoms, 7×7×7 k-mesh, 6 steps): 6 s on 4 vCPUs (AMD EPYC).", "PBE+D3 single point with band energies (6 atoms, 8×8×8 k-mesh, bands at 197 k-points): 13 s on 4 vCPUs (AMD EPYC).", "s-dftd3, D3 dispersion energies at several volumes (6 atoms): 1 s on 4 vCPUs (AMD EPYC).", "Together these used 8.9 vCPU-minutes."]}}